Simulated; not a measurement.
{"formula": "Sc4Cr2Si3C3", "space_group": "C2/c", "property": "band gap", "method": {"name": "HSE06, without phonons or spin–orbit coupling", "program": "dft", "known_error": "In our tests HSE06 closed several narrow gaps, of up to 0.3 eV, and an optical one of 0.75 eV. A zero can also be false where the real crystal has a lower symmetry."}, "notes": ["The remaining notes are on the crystal's structure and ground state.", "r²SCAN puts the magnetic metals Cr, Fe and Co too low in energy beside many of their compounds, so one that has been made can seem unstable, most of all where that element is among its competing phases.", "r²SCAN can give a metal moments that are too large, or that the real one lacks, and can choose the wrong order."], "structure": {"cell": {"a": 9.519, "b": 5.523, "c": 13.125, "beta": 103.98}, "sites": [["Sc", "8f", 0.1169, 0.0772, 0.0998], ["Sc", "8f", 0.2133, 0.0864, 0.4002], ["Cr", "8f", 0.0615, 0.413, 0.9219], ["Si", "4e", 0, 0.8363, 0.25], ["Si", "8f", 0.1268, 0.4595, 0.2489], ["C", "4c", 0.25, 0.25, 0], ["C", "8f", 0.0772, 0.2685, 0.5]], "relaxed_in": "r²SCAN", "starting_structure": "a calculated one from the Open Quantum Materials Database"}, "values": {"band_gap_eV": 0.0}, "ground_state": {"method": "r²SCAN", "program": "dft", "energy_above_hull_meV_per_atom": 56, "band_gap_eV": 0.0, "magnetic_order": "antiferromagnetic"}, "notes_on_the_results": {"notes": ["The valence and conduction bands overlap, by at least 0.36 eV."]}, "run_times": {"this_property": ["HSE06 single point with band energies (24 atoms, 50 k-points, bands at 14 k-points, spin-polarised): 5.2 min on 16 vCPUs (Intel Xeon).", "HSE06 single point (24 atoms, 50 k-points, spin-polarised): 2.4 min on 16 vCPUs (Intel Xeon).", "Together these used 2.0 vCPU-hours."]}}